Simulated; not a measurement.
{"formula": "SnTa3S6", "space_group": "P6_3/mcm", "property": "barrier to an atom's migration", "of": {"atom": "S", "mechanism": "vacancy", "path": "the easiest that leads in all three directions"}, "method": {"name": "r²SCAN in a supercell, on paths from nudged elastic bands in the learned potential PET-MAD", "program": "The DFT code, with UPET 0.3.1 and ASE 3.30 for the paths", "known_error": ""}, "notes": ["The barrier is the least energy, above the lowest form of one isolated vacancy, at which the hops that were found join into one network in three directions. The energy to make the vacancy, its binding to other defects, and zero-point motion are left out.", "The supercell has 60 atoms and repeats every 10.0 Å, with the crystal's lattice held. The vacancy is neutral, since the crystal is a metal.", "The potential's own figures and the size corrections come from structures that the learned potential PET-MAD relaxed and DFT didn't. The potential was trained on r²SCAN.", "Each energy has its own size correction, for the strain between the defect and its periodic copies, which the potential finds in a cell of 240 atoms.", "The search follows a limited number of forms and hops, and can miss a lower path.", "Fixed settings of the search for hops, unless a run says otherwise: BFGS relaxes the defect's forms to 0.015 eV/Å or for 150 steps, whichever comes first. Each hop is first relaxed halfway along, in up to 5 of the roomiest ways past the atoms in between. Only hops that may bear on a barrier, and a few more, get a band, by one of those ways. Another way gets one only if its middle lies below that band's top, so a lower way can be missed. A band starts with 5 to 9 images between its ends, and has springs of 1 eV/Å² and the improved tangent. FIRE moves it to 0.3 eV/Å or for 25 steps, and then, with its top image climbing and looser limits for the others, to 0.04 eV/Å or for 80 steps. A band that passes a resting place is split there. A top image that hasn't settled is then moved on its own, by BFGS. A hop is given up if its ends relax to other places, if over 0.12 eV/Å is left on its top image, or if an atom jumps over 2.2 Å between images. In a larger cell BFGS relaxes each form and saddle to 0.01 eV/Å or for 110 steps, with a saddle kept from moving along its unstable mode, or along its band if none is found. It counts as lost there if its fastest atom's distance to one of its 4 nearest neighbours changes by over 0.3 Å. Any band still running 120 minutes into the search is stopped, and so is any relaxation at 180 minutes.", "Fixed settings of the denser bands in PET-MAD: up to 12 hops that still have no saddle, and may decide the easiest path or the barrier that was asked for, get such bands from two starts, and keep the lower. Those have 7 to 35 images between their ends, whatever number the run has set, and springs of 5 eV/Å². FIRE moves them whole for up to 250 steps, and only then do their top images climb, by BFGS. They are given up 220 minutes into the search, and in this potential the search's other two limits on time are 180 minutes longer than usual.", "Fixed settings of DFT's correction of a hop: it takes up to 10 quasi-Newton steps, which start from the potential's force constants and move no atom over 0.2 Å. They end once the next is predicted to change the energy by under 0.02 eV, or 0.06 after the last that is allowed, and that change is added. A saddle whose first forces reach 0.15 eV/Å (rms) is also tested by a step off it, if any step is left.", "The values leave out spin–orbit coupling."], "caution": "Some of these results are doubtful; see the notes after them.", "structure": {"cell": {"a": 5.791, "c": 14.584}, "sites": [["Sn", "2b", 0, 0, 0], ["Ta", "2a", 0, 0, 0.25], ["Ta", "4c", "1/3", "2/3", 0.25], ["S", "12k", 0.3351, 0, 0.1436]], "relaxed_in": "r²SCAN", "starting_structure": "a calculated one from the Materials Project"}, "values": {"barrier_in_all_three_directions_eV": 4.03, "hops_calculated_in_DFT": [{"between": "two S sites", "length_Å": 4.6, "direction": "along ⟨101⟩", "saddle_above_the_lowest_form_eV": 4.03}, {"between": "two S sites", "length_Å": 4.62, "saddle_above_the_lowest_form_eV": 4.7}], "neighbours_of_the_moving_atom": {"at_the_limiting_saddle": "2 Sn at 2.51 Å and 4 S at 3.37 Å", "nearest_other_atom_there": "S at 4.02 Å", "nearest_Sn_there_had_they_not_moved": "2.90 Å", "nearest_Sn_when_it_is_on_its_lattice_site": "1 at 2.86 Å"}, "size_correction_in_the_barrier_eV": -0.04, "by_the_learned_potential_alone": {"barrier_in_all_three_directions_eV": 4.0, "energies_along_the_limiting_hop_without_size_correction_eV": [0.0, 0.14, 0.39, 2.06, 3.58, 4.04, 2.96, 0.66, 0.14, 0.26, 0.32], "limiting_hop_bows_by_Å": 0.2}}, "ground_state": {"method": "r²SCAN", "program": "dft", "energy_above_hull_meV_per_atom": 0, "magnetic_order": "none"}, "notes_on_the_results": {"notes": ["As the potential relaxes it, without DFT, the vacancy is on a single site (1 atom of Sn has moved 1.9 Å).", "The path passes a resting place that DFT didn't calculate, and that the potential, on a structure that it alone relaxed, puts within 0.14 eV of the lowest form. If DFT had it lower than that form, the barrier would be higher by the difference. The path also needs 2 other kinds of hop, with lower saddles, which this calculation left to the potential.", "In the potential, and before any correction for the cell's size, the limiting hop has a resting place on the way, 3.90 eV below the saddle.", "On the potential's vacancy and saddle, r²SCAN found forces of 0.14 eV/Å (rms). Relaxing them in r²SCAN moved atoms by up to 0.60 Å. That took 3 steps for the vacancy and 1 step for the saddle.", "Of 9 candidate hops, the potential has a finished band for 6. The search dropped 2 of the 9 beforehand, for lying over about 5 eV halfway or for sliding to another resting place. With no correction for the cell's size, it has the limiting hop's top at 4.04 eV. The lowest hops that this calculation left to the potential are one of 3.10 Å along c, with its top at 1.50 eV; one of 3.33 Å along ⟨1 −1 0⟩, at 2.19 eV; one of 5.71 Å in the ac plane, at 4.79 eV. Those with no finished band include one of 3.36 Å along ⟨1 −1 0⟩, whose roughly relaxed middle lies at 2.34 eV.", "The easiest path, which crosses the crystal in the ab plane, takes 1.96 eV, by a calculation that rests partly on structures which only the potential relaxed.", "The potential's own barrier is rough, as any over 3 eV is, since a potential learns few cells that are so squeezed.", "In the supercell the potential has 2.19 eV for the saddle that limits its own easiest path, and on the same structures, with no atom moved, a second potential, PET-OMat, has 2.11 eV."]}, "run_times": {"this_property": ["The learned potential PET-MAD, relaxations and nudged elastic bands for a vacancy's hops, then single points of the smaller cell in PET-OMat (59 atoms, at least 6 paths, minima and saddles relaxed again with 239 atoms): 51 min on 16 vCPUs (AMD EPYC).", "The learned potential PET-MAD, finite-difference Hessian to precondition DFT's steps, 3 runs (59 atoms): 34 to 52 s each on 4 vCPUs (Intel Xeon), summing to 2.0 min.", "r²SCAN single point, 8 runs (59 atoms, 48 k-points): 65 s to 3.9 min each on 16 vCPUs, summing to 16 min.", "Together these used 18 vCPU-hours."]}}